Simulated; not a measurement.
{"formula": "LaY3Sc4O12", "space_group": "Pm", "property": "elastic stiffness", "method": {"name": "r²SCAN, from the stresses under strains of about 1% with the atoms relaxed, at 0 K", "program": "dft", "known_error": "In our tests of r²SCAN on semiconductors and insulators without moments, the bulk modulus was typically 6% from the measured one (167 crystals), and the shear modulus 4%, mostly too high (57)."}, "notes": ["The constants are the independent ones, in Voigt's notation, with x along a and y in the plane of a and b.", "The first three moduli are a polycrystal's, as Hill's means of Reuss's and Voigt's bounds, and they give the sound speeds and the Debye temperature. The hydrostatic bulk modulus is a single crystal's, in the limit of zero pressure. The minimum conductivity is Cahill's estimate of what vibrations alone would carry in the same solid fully disordered, at high temperature, and isn't the crystal's.", "An elastically stable crystal can still have unstable vibrations.", "The remaining notes are on the crystal's structure and ground state.", "The gap in r²SCAN is typically 20 to 30% too narrow, by our tests."], "structure": {"cell": {"a": 5.485, "b": 7.959, "c": 5.741, "beta": 90.03}, "sites": [["La", "1a", -0.0026, 0, -0.0031], ["Y", "1a", 0.4645, 0, 0.5071], ["Y", "1b", 0.5029, 0.5, 0.3874], ["Y", "1b", 0.9655, 0.5, 0.8802], ["Sc", "2c", 0.4833, 0.255, 0.9462], ["Sc", "2c", 0.9872, 0.2538, 0.4437], ["O", "1a", 0.5825, 0, 0.8931], ["O", "1a", 0.8588, 0, 0.4116], ["O", "1b", 0.115, 0.5, 0.5], ["O", "1b", 0.3539, 0.5, 0.0059], ["O", "2c", 0.1847, 0.1944, 0.7431], ["O", "2c", 0.3008, 0.1888, 0.2579], ["O", "2c", 0.6844, 0.3206, 0.645], ["O", "2c", 0.7941, 0.3178, 0.139]], "relaxed_in": "r²SCAN", "starting_structure": "a calculated one from the Materials Project"}, "values": {"bulk_modulus_GPa": 175, "shear_modulus_GPa": 87.3, "young_modulus_GPa": 225, "poisson_ratio": 0.29, "elastically_stable": true, "elastic_constants_GPa": {"C11": 298, "C12": 114, "C13": 128, "C22": 246, "C23": 120, "C33": 323, "C44": 103, "C55": 84.3, "C66": 83.8, "C15": 8.4, "C25": -1.8, "C35": 2.2, "C46": -3.5}, "density_g_per_cm3": 5.15, "hydrostatic_bulk_modulus_GPa": 174, "bulk_modulus_bounds_GPa": [174, 177], "shear_modulus_bounds_GPa": [86.6, 88.0], "universal_anisotropy_index": 0.1, "bulk_over_shear_modulus": 2.01, "young_moduli_along_x_y_z_GPa": [225, 184, 244], "linear_compressibilities_along_x_y_z_per_TPa": [1.77, 2.54, 1.46], "longitudinal_sound_speed_km_per_s": 7.52, "transverse_sound_speed_km_per_s": 4.12, "mean_sound_speed_km_per_s": 4.59, "debye_temperature_K": 588, "minimum_lattice_thermal_conductivity_W_per_m_K": 1.6}, "ground_state": {"method": "r²SCAN", "program": "dft", "energy_above_hull_meV_per_atom": 20, "magnetic_order": "none"}, "run_times": {"this_property": ["r²SCAN relaxation in a fixed cell for the elastic constants, 9 runs (20 atoms, 72 k-points): from 12 s (4 steps) to 34 s (5 steps) on 16 vCPUs (AMD EPYC), summing to 3.5 min."]}}